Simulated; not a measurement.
{"material": "Sb(0001) on CaTiO₃(100) (orthorhombic perovskite structure)", "family": "metal films on oxides and halides", "design": {"metal": "Sb(0001)", "substrate": "CaTiO3(100)"}, "interface": "Sb(0001) on CaTiO₃(100) (orthorhombic perovskite structure)", "metal_structure": "α-arsenic", "model": "A clean film on a clean face, at 0 K. It is strained to a common cell with at least six of its atoms to a layer, and never to a smaller one or a multiple of that, even where the two lattices match, so it usually meets the face at many different sites. The work of adhesion is the work to part them, or twice the metal's surface energy if that is less. The contact angle follows from it by the Young–Dupré equation.", "method": "r²SCAN+rVV10 with PAW at 450 eV, in the DFT code. The learned potential PET-MAD searched for the face's reconstruction and the film's placing, and DFT relaxed the lowest that it found, with the ceramic's lower half held and the film's outer layers rigid. There is no dipole correction. Each material's crystal and surface energy, and an insulator's band edges, were calculated once beforehand, and aren't among this design's timed runs.", "check_against_measurements": {"summary": "The work of adhesion was compared with published wetting, mostly read at second hand (Harding 1970, Ogino 1973, Li 1992, Gladkikh 2015, and others). Nearly all is of liquid drops, whose works were divided by 0.78, the median ratio of the liquids' measured tensions to the calculated surface energies. On 46 pairs, changes were 0.73 J/m² off, against 0.84 for predicting none, but changes of substrate alone were no better than predicting none, and Fe, Co and Ni on silica came out about 1 J/m² too low. So the least change is supported only for a change of metal. A single contact angle, fitted to all pairs, does better, at 0.60. Pairs that reacted in the laboratory were left out, though some are allowed here, such as Ti on MgO. The angle was not scored, and the height and the barrier are unchecked. Three pairs that were found later, on Y₂O₃ and BaTiO₃, were missed by 0.4 to 0.6 J/m², and leave those figures nearly as they are. Only 16 of the listed crystals were compared, so the rest are unchecked, as are films of Sb, Bi and compounds.", "properties": {"work of adhesion": {"bar": "missed, with an error in a change of 0.73 J/m² where at most 0.45 was allowed, and 73% of signs right where 80% were needed", "least_change_taken_as_resolved": "0.8 J/m²"}}, "failed": {"a work of adhesion's change between two substrates": "an error in a change of 0.68 J/m², against a bar of 0.45 and 0.60 for predicting no change"}}, "known_limit": "The work to part is the strained film's, while the metal's surface energy is the unstrained one. The contact angle, the cap on the work of adhesion and any interface energy therefore mix the two, and may be biased where the strain changes the film's area by over 5%, as it does in this cell. The size of that bias wasn't calculated.", "warnings": ["To fit the cell, the film is strained by over 7% in one direction, far more than a thick film would hold. The work to part is that strained film's, while the metal's surface energy, which sets the contact angle and caps the work of adhesion, is the unstrained one.", "A barrier below about 1 eV may be no barrier at all, since r²SCAN's Fermi level stops near its own conduction edge, which lies up to 0.8 eV below HSE06's.", "There is no Hubbard U, and no spin unless the metal is a magnet, so electrons that pass to the oxide's cations are poorly described."], "work_of_adhesion_J_per_m2": 0.36, "work_to_part_J_per_m2": 0.36, "work_to_part_before_sides_relax_J_per_m2": 0.37, "work_to_part_by_PET_MAD_J_per_m2": 0.19, "given_back_as_sides_relax_J_per_m2": {"film": 0.0, "ceramic": 0.01}, "contact_angle_degrees": 79, "metal_surface_energy_J_per_m2": 0.3, "ceramic_surface_energy_mean_of_both_faces_J_per_m2": 1.37, "first_layer_above_highest_ceramic_atom_angstrom": 2.68, "first_layer_to_nearest_ceramic_atom": {"Sb–O": {"least_angstrom": 3.16, "mean_angstrom": 3.53, "film_atoms": 8, "film_atoms_near_the_least": 5, "near_means_within_angstrom": 0.35}, "Sb–Ca": {"least_angstrom": 3.43, "mean_angstrom": 3.87, "film_atoms": 8, "film_atoms_near_the_least": 4, "near_means_within_angstrom": 0.35}, "Sb–Ti": {"least_angstrom": 4.08, "mean_angstrom": 4.44, "film_atoms": 8, "film_atoms_near_the_least": 5, "near_means_within_angstrom": 0.35}}, "in_the_top_angstrom_of_a_cell_of_the_bare_face": "4 O, 1 Ca and 2 Ti", "area_angstrom2": 122.1, "film_principal_strains": [0.0149, -0.0728], "angle_as_laid_between_film_shortest_in_plane_bond_and_face_shortest_repeat_degrees": 0.0, "k_mesh": [4, 2, 1], "electron_barrier_with_HSE06_edges_eV": 0.68, "ceramic_HSE06_gap_on_its_mesh_eV": 3.94, "barrier_range_over_the_middle_atoms_eV": 0.44, "barrier_definition": "The bulk's HSE06 conduction edge, lined up on the electrostatic potential at the slab's middle atoms, less the slab's r²SCAN+rVV10 Fermi level. The range is the span of those atoms' line-ups. That span is between single sites of a thin, relaxed slab, and isn't the mean's error. In 173 test designs the innermost atoms alone moved the mean by at most about 0.25 eV.", "bulk_HSE06_and_r2SCAN_edges_seconds_on_16_CPUs": 83, "crystals": ["CaTiO₃ is indexed in Pnma, with a = 5.435 Å, b = 7.608 Å, c = 5.350 Å, as DFT relaxed it. It started from the Crystallography Open Database's entry 1567488, which PET-MAD relaxed first.", "Sb is indexed in R-3m, with a = 4.328 Å, c = 11.344 Å, as DFT relaxed it. It started from the Crystallography Open Database's entry 9009655, which PET-MAD relaxed first."], "structure_relaxed_by_PET_MAD": {"cell_angstrom": [[-7.608, 0.0, 0.0], [0.0, -16.051, 0.0], [0.0, 0.0, 33.235]], "elements": ["O", "O", "O", "O", "O", "O", "Ca", "Ca", "Ca", "O", "O", "O", "Ti", "Ti", "Ti", "Ti", "Ti", "Ti", "O", "O", "O", "Ca", "Ca", "Ca", "O", "O", "O", "O", "O", "O", "O", "O", "O", "O", "O", "O", "Ca", "Ca", "Ca", "O", "O", "O", "Ti", "Ti", "Ti", "Ti", "Ti", "Ti", "O", "O", "O", "Ca", "Ca", "Ca", "O", "O", "O", "O", "O", "O", "O", "O", "O", "O", "O", "O", "Ca", "Ca", "Ca", "O", "O", "O", "Ti", "Ti", "Ti", "Ti", "Ti", "Ti", "O", "O", "O", "Ca", "Ca", "Ca", "O", "O", "O", "O", "O", "O", "O", "O", "O", "O", "O", "O", "Ca", "Ca", "Ca", "O", "O", "O", "Ti", "Ti", "Ti", "Ti", "Ti", "Ti", "O", "O", "O", "Ca", "Ca", "Ca", "O", "O", "O", "O", "O", "O", "Sb", "Sb", "Sb", "Sb", "Sb", "Sb", "Sb", "Sb", "Sb", "Sb", "Sb", "Sb", "Sb", "Sb", "Sb", "Sb", "Sb", "Sb", "Sb", "Sb", "Sb", "Sb", "Sb", "Sb", "Sb", "Sb", "Sb", "Sb", "Sb", "Sb", "Sb", "Sb", "Sb", "Sb", "Sb", "Sb", "Sb", "Sb", "Sb", "Sb", "Sb", "Sb", "Sb", "Sb", "Sb", "Sb", "Sb", "Sb"], "positions_angstrom": [[-3.908, -8.975, 5.5], [-3.908, -3.624, 5.5], [-3.908, -14.325, 5.5], [-7.503, -8.975, 5.5], [-7.503, -3.624, 5.5], [-7.503, -14.326, 5.5], [-1.901, -8.02, 6.242], [-1.901, -2.67, 6.242], [-1.901, -13.371, 6.242], [-5.705, -5.714, 6.15], [-5.705, -0.363, 6.15], [-5.705, -11.064, 6.15], [-7.523, -10.444, 6.456], [-7.523, -5.093, 6.456], [-7.523, -15.794, 6.456], [-3.887, -10.444, 6.456], [-3.887, -5.093, 6.456], [-3.887, -15.794, 6.456], [-1.902, -10.58, 6.401], [-1.902, -5.229, 6.401], [-1.902, -15.93, 6.401], [-5.705, -7.927, 6.592], [-5.705, -2.576, 6.592], [-5.705, -13.277, 6.592], [-3.572, -6.961, 7.515], [-3.572, -1.61, 7.515], [-3.572, -12.311, 7.515], [-0.231, -6.961, 7.515], [-0.231, -1.61, 7.515], [-0.231, -12.311, 7.515], [-4.096, -9.641, 8.074], [-4.096, -4.29, 8.074], [-4.096, -14.991, 8.074], [-7.314, -9.641, 8.074], [-7.314, -4.29, 8.074], [-7.314, -14.991, 8.074], [-1.902, -5.363, 8.905], [-1.902, -0.012, 8.905], [-1.902, -10.713, 8.905], [-5.706, -7.611, 9.055], [-5.706, -2.26, 9.055], [-5.706, -12.962, 9.055], [-0.005, -7.893, 9.106], [-0.005, -2.542, 9.106], [-0.005, -13.243, 9.106], [-3.799, -7.893, 9.106], [-3.799, -2.542, 9.106], [-3.799, -13.243, 9.106], [-1.902, -8.418, 9.19], [-1.902, -3.068, 9.19], [-1.902, -13.769, 9.19], [-5.706, -10.606, 9.478], [-5.706, -5.256, 9.478], [-5.706, -15.957, 9.478], [-3.496, -6.468, 10.292], [-3.496, -1.117, 10.292], [-3.496, -11.818, 10.292], [-0.308, -6.468, 10.292], [-0.308, -1.117, 10.292], [-0.308, -11.818, 10.292], [-4.101, -9.14, 10.793], [-4.099, -3.791, 10.797], [-4.095, -14.489, 10.8], [-7.312, -9.14, 10.792], [-7.313, -3.79, 10.796], [-7.317, -14.488, 10.798], [-1.903, -7.939, 11.55], [-1.904, -2.588, 11.555], [-1.903, -13.297, 11.548], [-5.706, -5.751, 11.837], [-5.706, -0.39, 11.834], [-5.706, -11.1, 11.832], [-7.6, -10.578, 11.95], [-7.6, -5.228, 11.956], [-7.6, -15.926, 11.962], [-3.814, -10.579, 11.951], [-3.814, -5.229, 11.957], [-3.813, -15.928, 11.963], [-1.902, -10.297, 12.024], [-1.902, -4.952, 12.032], [-1.902, -15.653, 12.043], [-5.706, -8.034, 12.13], [-5.706, -2.675, 12.126], [-5.706, -13.38, 12.127], [-3.512, -7.0, 12.976], [-3.523, -1.647, 12.97], [-3.501, -12.346, 12.977], [-0.294, -6.998, 12.976], [-0.282, -1.646, 12.969], [-0.306, -12.345, 12.974], [-4.053, -9.687, 13.568], [-4.054, -4.34, 13.577], [-4.053, -15.037, 13.585], [-7.363, -9.684, 13.567], [-7.361, -4.338, 13.577], [-7.364, -15.037, 13.584], [-1.904, -5.285, 14.488], [-1.904, -15.979, 14.512], [-1.904, -10.65, 14.463], [-5.707, -7.875, 14.621], [-5.707, -2.526, 14.618], [-5.707, -13.21, 14.587], [-0.085, -7.826, 14.571], [-0.08, -2.47, 14.565], [-0.078, -13.165, 14.57], [-3.721, -7.827, 14.573], [-3.726, -2.469, 14.569], [-3.729, -13.167, 14.571], [-1.903, -8.445, 14.881], [-1.903, -3.066, 14.853], [-1.905, -13.76, 14.905], [-5.711, -10.726, 14.91], [-5.708, -5.414, 14.893], [-5.71, -16.095, 14.928], [-3.656, -6.389, 15.602], [-3.678, -1.032, 15.604], [-3.688, -11.724, 15.604], [-0.153, -6.389, 15.603], [-0.131, -1.034, 15.604], [-0.123, -11.722, 15.595], [-5.722, -13.829, 18.229], [-9.532, -11.783, 18.185], [-5.724, -17.788, 18.278], [-9.521, -15.785, 18.272], [-5.714, -21.757, 18.309], [-9.54, -19.801, 18.251], [-5.708, -25.811, 18.257], [-9.557, -23.795, 18.204], [-10.853, -13.764, 19.808], [-7.051, -11.788, 19.752], [-10.845, -17.795, 19.822], [-7.049, -15.782, 19.851], [-10.832, -21.802, 19.832], [-7.077, -19.776, 19.854], [-10.826, -25.824, 19.804], [-7.071, -23.811, 19.776], [-8.535, -13.775, 22.443], [-4.731, -11.769, 22.443], [-8.535, -17.788, 22.443], [-4.731, -15.782, 22.443], [-8.535, -21.801, 22.443], [-4.731, -19.795, 22.443], [-8.535, -25.814, 22.443], [-4.731, -23.808, 22.443], [-5.999, -13.776, 23.953], [-9.803, -11.769, 23.953], [-5.999, -17.788, 23.953], [-9.803, -15.782, 23.953], [-5.999, -21.801, 23.953], [-9.803, -19.795, 23.953], [-5.999, -25.814, 23.953], [-9.803, -23.808, 23.953], [-11.071, -13.776, 26.224], [-7.267, -11.769, 26.224], [-11.071, -17.788, 26.224], [-7.267, -15.782, 26.224], [-11.071, -21.801, 26.224], [-7.267, -19.795, 26.224], [-11.071, -25.814, 26.224], [-7.267, -23.808, 26.224], [-8.535, -13.775, 27.735], [-4.731, -11.769, 27.735], [-8.535, -17.788, 27.735], [-4.731, -15.782, 27.735], [-8.535, -21.801, 27.735], [-4.731, -19.795, 27.735], [-8.535, -25.814, 27.735], [-4.731, -23.808, 27.735]]}, "structure_relaxed_by_DFT": {"cell_angstrom": [[-7.608, 0.0, 0.0], [0.0, -16.051, 0.0], [0.0, 0.0, 33.235]], "elements": ["O", "O", "O", "O", "O", "O", "Ca", "Ca", "Ca", "O", "O", "O", "Ti", "Ti", "Ti", "Ti", "Ti", "Ti", "O", "O", "O", "Ca", "Ca", "Ca", "O", "O", "O", "O", "O", "O", "O", "O", "O", "O", "O", "O", "Ca", "Ca", "Ca", "O", "O", "O", "Ti", "Ti", "Ti", "Ti", "Ti", "Ti", "O", "O", "O", "Ca", "Ca", "Ca", "O", "O", "O", "O", "O", "O", "O", "O", "O", "O", "O", "O", "Ca", "Ca", "Ca", "O", "O", "O", "Ti", "Ti", "Ti", "Ti", "Ti", "Ti", "O", "O", "O", "Ca", "Ca", "Ca", "O", "O", "O", "O", "O", "O", "O", "O", "O", "O", "O", "O", "Ca", "Ca", "Ca", "O", "O", "O", "Ti", "Ti", "Ti", "Ti", "Ti", "Ti", "O", "O", "O", "Ca", "Ca", "Ca", "O", "O", "O", "O", "O", "O", "Sb", "Sb", "Sb", "Sb", "Sb", "Sb", "Sb", "Sb", "Sb", "Sb", "Sb", "Sb", "Sb", "Sb", "Sb", "Sb", "Sb", "Sb", "Sb", "Sb", "Sb", "Sb", "Sb", "Sb", "Sb", "Sb", "Sb", "Sb", "Sb", "Sb", "Sb", "Sb", "Sb", "Sb", "Sb", "Sb", "Sb", "Sb", "Sb", "Sb", "Sb", "Sb", "Sb", "Sb", "Sb", "Sb", "Sb", "Sb"], "positions_angstrom": [[-3.908, -8.975, 5.5], [-3.908, -3.624, 5.5], [-3.908, -14.325, 5.5], [-7.503, -8.975, 5.5], [-7.503, -3.624, 5.5], [-7.503, -14.326, 5.5], [-1.901, -8.02, 6.242], [-1.901, -2.67, 6.242], [-1.901, -13.371, 6.242], [-5.705, -5.714, 6.15], [-5.705, -0.363, 6.15], [-5.705, -11.064, 6.15], [-7.523, -10.444, 6.456], [-7.523, -5.093, 6.456], [-7.523, -15.794, 6.456], [-3.887, -10.444, 6.456], [-3.887, -5.093, 6.456], [-3.887, -15.794, 6.456], [-1.902, -10.58, 6.401], [-1.902, -5.229, 6.401], [-1.902, -15.93, 6.401], [-5.705, -7.927, 6.592], [-5.705, -2.576, 6.592], [-5.705, -13.277, 6.592], [-3.572, -6.961, 7.515], [-3.572, -1.61, 7.515], [-3.572, -12.311, 7.515], [-0.231, -6.961, 7.515], [-0.231, -1.61, 7.515], [-0.231, -12.311, 7.515], [-4.096, -9.641, 8.074], [-4.096, -4.29, 8.074], [-4.096, -14.991, 8.074], [-7.314, -9.641, 8.074], [-7.314, -4.29, 8.074], [-7.314, -14.991, 8.074], [-1.902, -5.363, 8.905], [-1.902, -0.012, 8.905], [-1.902, -10.713, 8.905], [-5.706, -7.611, 9.055], [-5.706, -2.26, 9.055], [-5.706, -12.962, 9.055], [-0.005, -7.893, 9.106], [-0.005, -2.542, 9.106], [-0.005, -13.243, 9.106], [-3.799, -7.893, 9.106], [-3.799, -2.542, 9.106], [-3.799, -13.243, 9.106], [-1.902, -8.418, 9.19], [-1.902, -3.068, 9.19], [-1.902, -13.769, 9.19], [-5.706, -10.606, 9.478], [-5.706, -5.256, 9.478], [-5.706, -15.957, 9.478], [-3.496, -6.468, 10.292], [-3.496, -1.117, 10.292], [-3.496, -11.818, 10.292], [-0.308, -6.468, 10.292], [-0.308, -1.117, 10.292], [-0.308, -11.818, 10.292], [-4.107, -9.134, 10.779], [-4.104, -3.785, 10.783], [-4.098, -14.484, 10.787], [-7.304, -9.135, 10.779], [-7.306, -3.785, 10.783], [-7.312, -14.484, 10.786], [-1.901, -7.941, 11.546], [-1.903, -2.59, 11.551], [-1.902, -13.299, 11.544], [-5.706, -5.757, 11.818], [-5.706, -0.396, 11.815], [-5.705, -11.107, 11.812], [-7.595, -10.575, 11.946], [-7.595, -5.225, 11.952], [-7.595, -15.925, 11.959], [-3.816, -10.574, 11.946], [-3.816, -5.226, 11.952], [-3.817, -15.925, 11.96], [-1.902, -10.284, 12.0], [-1.902, -4.94, 12.009], [-1.902, -15.646, 12.023], [-5.706, -8.037, 12.14], [-5.705, -2.68, 12.135], [-5.706, -13.382, 12.132], [-3.498, -6.988, 12.96], [-3.516, -1.637, 12.954], [-3.483, -12.331, 12.963], [-0.306, -6.986, 12.962], [-0.288, -1.638, 12.952], [-0.319, -12.334, 12.958], [-4.067, -9.681, 13.554], [-4.066, -4.335, 13.564], [-4.067, -15.031, 13.574], [-7.344, -9.68, 13.553], [-7.345, -4.334, 13.564], [-7.345, -15.033, 13.573], [-1.902, -5.293, 14.462], [-1.902, -15.985, 14.485], [-1.904, -10.658, 14.437], [-5.706, -7.833, 14.575], [-5.706, -2.498, 14.588], [-5.707, -13.162, 14.538], [-0.087, -7.817, 14.56], [-0.083, -2.463, 14.553], [-0.079, -13.156, 14.557], [-3.717, -7.818, 14.558], [-3.722, -2.462, 14.556], [-3.724, -13.158, 14.558], [-1.902, -8.454, 14.843], [-1.902, -3.074, 14.813], [-1.903, -13.77, 14.87], [-5.707, -10.758, 14.91], [-5.706, -5.433, 14.904], [-5.708, -16.124, 14.938], [-3.649, -6.38, 15.571], [-3.666, -1.022, 15.572], [-3.681, -11.715, 15.576], [-0.155, -6.379, 15.576], [-0.14, -1.025, 15.572], [-0.128, -11.71, 15.564], [-5.699, -13.843, 18.225], [-9.51, -11.767, 18.187], [-5.703, -17.806, 18.317], [-9.496, -15.783, 18.25], [-5.689, -21.743, 18.326], [-9.516, -19.812, 18.291], [-5.683, -25.798, 18.246], [-9.528, -23.802, 18.218], [-10.815, -13.766, 19.793], [-7.023, -11.788, 19.731], [-10.811, -17.778, 19.829], [-7.032, -15.782, 19.848], [-10.81, -21.82, 19.853], [-7.045, -19.785, 19.895], [-10.799, -25.825, 19.81], [-7.043, -23.809, 19.776], [-8.547, -13.776, 22.386], [-4.743, -11.769, 22.386], [-8.547, -17.788, 22.386], [-4.743, -15.782, 22.386], [-8.547, -21.801, 22.386], [-4.743, -19.795, 22.386], [-8.547, -25.814, 22.386], [-4.743, -23.808, 22.386], [-6.011, -13.776, 23.897], [-9.815, -11.769, 23.897], [-6.011, -17.788, 23.897], [-9.815, -15.782, 23.897], [-6.011, -21.801, 23.897], [-9.815, -19.795, 23.897], [-6.011, -25.814, 23.897], [-9.815, -23.808, 23.897], [-11.083, -13.776, 26.168], [-7.279, -11.769, 26.168], [-11.083, -17.789, 26.168], [-7.279, -15.782, 26.168], [-11.083, -21.801, 26.168], [-7.279, -19.795, 26.168], [-11.083, -25.814, 26.168], [-7.279, -23.808, 26.168], [-8.547, -13.776, 27.678], [-4.743, -11.769, 27.678], [-8.547, -17.788, 27.678], [-4.743, -15.782, 27.678], [-8.547, -21.801, 27.678], [-4.743, -19.795, 27.678], [-8.547, -25.814, 27.678], [-4.743, -23.808, 27.678]]}, "run_times": ["search of a film's placings with PET-MAD (168 atoms): 142 s on 16 vCPUs (AMD EPYC).", "r²SCAN+rVV10 relaxation of a slab, 5 runs (48 to 168 atoms): 39 to 586 s each on 16 vCPUs (AMD EPYC, Intel Xeon).", "r²SCAN+rVV10 levels of a slab (168 atoms): 205 s on 16 vCPUs (AMD EPYC)."]}